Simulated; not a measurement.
{"formula": "Sc3Ru3Ge2P", "space_group": "P-62m", "property": "Bader charges", "method": {"name": "r²SCAN, with Bader's analysis of the density", "program": "our DFT code", "known_error": "In our tests on over 100 crystals, our DFT code's and VASP's mean charges of an element differed by 0.01 e in the median, and by about 0.3 e at most, in perchlorates, where our DFT code's match a calculation with all the electrons."}, "notes": ["A Bader charge is not an oxidation state: in a salt it's usually smaller, and in an alloy it also counts how the atoms share the space.", "Our own script averages the atoms' charges, and gives any maximum of the density on a bond between two like atoms of a non-metal or metalloid to those atoms.", "Electrons between the atoms, as in an electride, count as an atom's unless the density has a maximum there."], "values": {"mean_charges_e": {"Sc": 1.58, "Ru": -0.62, "Ge": -1.16, "P": -0.56}, "mean_basin_volumes_Å3": {"Sc": 10.2, "Ru": 18.7, "Ge": 20.5, "P": 13.6}}, "structure": {"cell": {"a": 6.858, "c": 3.465}, "sites": [["Sc", "3f", 0.3975, 0, 0], ["Ru", "3g", 0.7614, 0, 0.5], ["Ge", "2d", "1/3", "2/3", 0.5], ["P", "1a", 0, 0, 0]], "relaxed_in": "r²SCAN", "starting_structure": "a calculated one from the Open Quantum Materials Database"}, "ground_state": {"method": "r²SCAN", "program": "our DFT code", "energy_above_hull_meV_per_atom": 13, "magnetic_order": "none"}, "run_times": {"this_property": ["Our DFT code, r²SCAN single point with Bader charges (9 atoms, 686 k-points): 27 s on 4 vCPUs (AMD EPYC)."]}}